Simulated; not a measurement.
{"formula": "Na3Mn2SbS6", "space_group": "C2/m", "property": "magnetic ground state among collinear orders", "method": {"name": "r²SCAN", "program": "dft", "known_error": "On insulators without a U in our tests, it told rightly whether a magnet has a net moment or is an antiferromagnet in 124 of 135, missed measured ordered moments by 0.4 μB on average, and gave an order to 9 of 22 that really have none. Its competing phases and elements may have used any of our builds. Put on one zero, their energies agreed within 0.13 meV per atom in nine of ten, but about one magnetic run in fifty ended in another state."}, "notes": ["The moments are spins alone, and a site's is that within a sphere whose radius is about 0.4 of its atom's shortest bond.", "The values with spin–orbit coupling rest on a further run, with no atom moved and the spins started along c. All the others leave it out."], "caution": "Some of these results are doubtful; see the notes after them.", "values": {"magnetic_order": "antiferromagnetic", "kind_of_order_is_decided_in_this_method": true, "net_moment_μB_per_formula_unit": 0.0, "site_moments_μB": {"Mn": [4.35, -4.35]}, "with_spin_orbit": {"sizes_of_spin_moments_μB": {"Mn": 4.35}}, "without_it_on_the_same_k_points": {"sizes_of_spin_moments_μB": {"Mn": 4.35}}, "list_of_orders": [{"order": "the ground state's order (spins opposed in all of the Mn–Mn pairs at 3.75 Å and half at 6.92 Å)", "energy_meV_per_magnetic_atom": -29}, {"order": "spins opposed in 2/3 of the Mn–Mn pairs at 3.75 Å and half at 6.92 Å", "energy_meV_per_magnetic_atom": -17.9}, {"order": "spins opposed in 2/3 of the Mn–Mn pairs at 3.75 Å and 1/4 at 6.92 Å", "energy_meV_per_magnetic_atom": -17.4}, {"order": "spins opposed in 2/3 of the Mn–Mn pairs at 3.75 Å and 3/4 at 6.92 Å", "energy_meV_per_magnetic_atom": -16.7}, {"order": "parallel spins", "energy_meV_per_magnetic_atom": 0}]}, "structure": {"cell": {"a": 6.5, "b": 11.247, "c": 6.923, "beta": 108.3}, "sites": [["Na", "2a", 0, 0, 0], ["Na", "4g", 0, 0.3339, 0], ["Mn", "4h", 0, 0.1667, 0.5], ["Sb", "2d", 0, 0.5, 0.5], ["S", "4i", 0.2475, 0, 0.7125], ["S", "8j", 0.233, 0.338, 0.715]], "relaxed_in": "r²SCAN", "starting_structure": "a calculated one from the Alexandria database"}, "ground_state": {"method": "r²SCAN", "program": "dft", "energy_above_hull_meV_per_atom": 39}, "notes_on_the_results": {"notes": ["By their coarse meshes of k-points, the list's energies can be several meV off.", "Spins are opposed in all of the Mn–Mn pairs at 3.75 Å. The spins form alternating (010) layers, 1.9 to 3.7 Å apart.", "This is the lowest state found from 12 collinear starts. The list's distances and energies, per Mn, are from rougher runs with fewer k-points, on the structure relaxed from parallel spins. With the full k-points, and relaxed only where that promised a gain, this state lies 29 meV per Mn below parallel spins. Relaxing this order promised next to no gain, so its structure is the one to which the parallel start relaxed. The list leaves out further states, from −15.3 up. In the list, the state at 0 is a metal.", "Without a U, the gap in r²SCAN of a compound with moments on an open d shell can be several times too narrow."]}}